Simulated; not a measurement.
{"fragment": "H", "formula": "H", "covered_by": "I*, 6 in the cell, or 5.2 a nm²", "face": "Al₃Sc(111)", "about": "Part of a network of reactions for the thermal atomic layer deposition of Al3Sc on itself. The slab was cut from the crystal at rev-vdW-DF2's lattice (a = 4.094 Å), and is 7.3 Å thick, with its lowest 50% of atoms held and Al and Sc outermost. In rev-vdW-DF2 it had the lowest surface energy of 9 endings of 5 low-index faces that aren't polar, each in its smallest cell, at chemical potentials midway between those of the film's equilibria with its two neighbouring solids. In rev-vdW-DF2's tests of this slab with Cl, CO and an adatom, a finer k-mesh than the energies' moved an energy of adsorption by up to 0.03 eV (2.3%), a wider cell (where the site was the same) by 0.04 eV (2.8%), and more held layers by 0.11 eV (7.6%), where the percentages are of those energies' mean size.", "method": "Plane-wave PAW DFT in our DFT code. rev-vdW-DF2 made the structures and vibrations, from starts that learned potentials proposed, and r²SCAN+rVV10, optB88-vdW and RPBE are single points on those structures. optB88-vdW is close kin to rev-vdW-DF2, so their agreement shows little. RPBE has no dispersion, so it binds large fragments too weakly, to the slab and to each other. A star marks what is adsorbed. Energies are electronic, with no zero-point energy unless they say so. PET-MAD ran with D3 dispersion. The slab is Al48Sc16, with its lowest 32 atoms held, in a cell of 1.16 nm² by 22.5 Å, with a dipole correction. Its k-mesh is 2×2 shifted for structures and 3×3 shifted for energies, which are extrapolated from a Gaussian smearing of 0.2 eV. Each energy had a search for lower electronic states. rev-vdW-DF2's also tested for a magnet, and the other methods have spin only where it found one. In a bond or a structure the slab's atoms are marked (s) and the layer's (l), and z is from the slab's highest atom under the layer alone. Atoms count as bonded within 1.22 times the sum of their covalent radii plus 0.1 Å, and hollows of different stacking aren't told apart. Wavenumbers are with the slab held still, so by the reduced mass the stretch of a bond to one of its atoms is too low, by up to about half where that atom is much the lighter. The layer is held still too, so the stretch of a heavy atom's bond to one of its light atoms can be several times too low. The layer's copies are spectators, and whatever the equation names is added to them. Every structure has that same count, which stay whole on the slab but are arranged anew, and its energy is taken against the layer alone, as its own search arranged it, which needn't be the lowest way. What is added can squeeze the spectators into the rest of a small cell, which can cost more than on a wide face at this coverage. Only a metal atom that is added, bare or in a complex, may bond to spectators, and not if one of its ligands is their like. Any other bond to one counts as another species, and so as another step. Whether such a layer would form, or last at a process's temperature, isn't tested here.", "the_layer_alone_in_rev-vdW-DF2": {"copies_by_their_bonds": {"I to 2 Al and 1 Sc": 4, "I to 1 Al and 1 Sc": 2}}, "known_errors": ["Against 9 binding energies of H, O and small molecules on Ru, Rh and Ir, derived from measurements, the mean absolute error was 0.33 eV (29% of the mean size) in rev-vdW-DF2, 0.49 (43%) in r²SCAN+rVV10, 0.33 (29%) in optB88-vdW and 0.29 (25%) in RPBE. In rev-vdW-DF2, all of them were too strong. RPBE's error is mostly that of NH₃ and two alkanes, which it binds too weakly or not at all. In rev-vdW-DF2, 7 differences between them of over 0.2 eV (0.61 on average) were 25% off, and 100% had the right sign. So rev-vdW-DF2 missed our pass mark (0.2 eV and 25%, with differences under 50% off and 85% right in sign). Trends between faces are barely tested. No measured case had a halogen, a precursor or a large ligand, or was on Mo or a compound.", "That check is of clean faces. Among spectators only two values were checked, water's binding among O on Ru and CO's barrier to burning among O on Rh (with 0.44 of a layer, against the measured 0.5), and the mean absolute error was 0.18 eV (20% of the mean size) in rev-vdW-DF2, 0.33 (37%) in r²SCAN+rVV10, 0.18 (21%) in optB88-vdW and 0.27 (30%) in RPBE. These are too few for a pass.", "A lower arrangement may exist. A fragment that is no step's reactant has seldom had such a start.", "Of 161 random states and tops on covered faces, a search twice as long from another seed found one lower by over 0.1 eV for 29 (18%), by 1.12 eV at most, and only a higher one for 25. It found one for 1 of the 2 that had none.", "In 14 random cases with no spin in the narrower cells, VASP's r²SCAN+rVV10 gave the saddles' heights over their two ends within 0.008 eV of this program's on average (1.0% of their mean size), and 0.04 eV at worst."], "search": "The learned potential PET-MAD relaxed 64 starts, and then 32 changes to the lowest. Some were set aside, as it bonded to a spectator (3 starts); a spectator rose out of contact with the slab (2 starts). Another learned potential relaxed the lowest again. DFT relaxed 4 of the proposed structures.", "reaction": "0.5 H2(g) → H*", "its_energy_eV": {"covered": {"rev-vdW-DF2": -0.32, "r²SCAN+rVV10": -0.4, "optB88-vdW": -0.32, "RPBE": -0.17, "range": "0.23 eV, 76% of their mean size (0.08 eV without RPBE)", "signs": "agree"}, "clean": {"rev-vdW-DF2": -0.43, "r²SCAN+rVV10": -0.51, "optB88-vdW": -0.43, "RPBE": -0.3}}, "rise_from_the_clean_face_eV": {"rev-vdW-DF2": 0.11, "r²SCAN+rVV10": 0.1, "optB88-vdW": 0.11, "RPBE": 0.13, "range": "0.03 eV, 27% of their mean size (0.01 eV without RPBE)", "signs": "agree"}, "in_rev-vdW-DF2": {"bonded": "H to 2 Al and 1 Sc", "bonded_on_the_clean_face": "H to 2 Al and 1 Sc", "bonds_to_the_slab_Å": {"H1–Al(s)": [1.88, 1.9], "H1–Sc(s)": [2.02]}, "bader_charge_e": -0.83, "work_function_eV": {"the_layer_alone": 4.58, "with_it": 4.61}, "wavenumbers_cm-1": "644 937 1097", "to_the_nearest_spectators_Å": ["H1–I(l) 3.26", "H1–I(l) 3.40", "H1–I(l) 3.57"], "structure_Å": "H1 0.00 0.00 0.83; Sc(s) -0.03 1.76 -0.15; Al(s) -1.46 -0.70 -0.14; Al(s) 1.50 -0.62 -0.12; I(l) 0.96 -2.73 2.35; I(l) -0.96 2.88 2.36; I(l) -2.97 -1.35 2.29"}, "run_times": ["a search for a fragment's layers with the learned potential PET-MAD (76 atoms): 1,589 s on 16 vCPUs (AMD EPYC).", "anneals by molecular dynamics, and relaxations with a learned potential, and not DFT (70 atoms): 92 s on one shared H100.", "relaxations with a learned potential, and not DFT, 2 runs (70 to 71 atoms): 1 s each on one shared H100.", "rev-vdW-DF2 relaxation of a slab in our DFT code, 8 runs (70 to 71 atoms): 28 to 88 s each on 16 vCPUs (AMD EPYC, Intel Xeon).", "rev-vdW-DF2 single point on a slab in our DFT code, with a search for lower electronic states, 3 runs (70 to 71 atoms): 36 to 462 s each on 16 vCPUs (AMD EPYC, Intel Xeon).", "a search for a fragment's poses with the learned potential PET-MAD (65 atoms): 67 s on 16 vCPUs (AMD EPYC).", "a search for a fragment's poses among spectators with the learned potential PET-MAD (71 atoms): 148 s on 16 vCPUs (AMD EPYC).", "r²SCAN+rVV10 single point on a slab in our DFT code, with a search for lower electronic states, 2 runs (70 to 71 atoms): 68 to 116 s each on 16 vCPUs (AMD EPYC).", "optB88-vdW single point on a slab in our DFT code, with a search for lower electronic states, 2 runs (70 to 71 atoms): 33 to 91 s each on 16 vCPUs (AMD EPYC, Intel Xeon).", "RPBE single point on a slab in our DFT code, with a search for lower electronic states, 2 runs (70 to 71 atoms): 19 to 23 s each on 16 vCPUs (AMD EPYC).", "rev-vdW-DF2 force constants of an adsorbate by finite differences in our DFT code (71 atoms): 74 s on 16 vCPUs (Intel Xeon)."]}